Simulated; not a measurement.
{"formula": "YNiBi", "space_group": "F-43m", "property": "elastic stiffness", "method": {"name": "r²SCAN, from the stresses under strains of about 1% with the atoms relaxed, at 0 K", "program": "dft", "known_error": "In our tests of r²SCAN on semiconductors and insulators without moments, the bulk modulus was typically 6% from the measured one (167 crystals), and the shear modulus 4%, mostly too high (57)."}, "notes": ["The constants are the independent ones, in Voigt's notation.", "The first three moduli are a polycrystal's, as Hill's means of Reuss's and Voigt's bounds, and they give the sound speeds and the Debye temperature. The hydrostatic bulk modulus is a single crystal's, in the limit of zero pressure. The minimum conductivity is Cahill's estimate of what vibrations alone would carry in the same solid fully disordered, at high temperature, and isn't the crystal's.", "An elastically stable crystal can still have unstable vibrations.", "The values leave out spin–orbit coupling.", "The remaining notes are on the crystal's structure and ground state.", "The ground state's two gaps alone don't show whether spin–orbit coupling has inverted the bands.", "Without spin–orbit coupling, the gap in r²SCAN of a compound of Pb, Bi or Po can be far wider than the real one, as it is in PbTe and Bi₂Te₃."], "structure": {"cell": {"a": 6.449}, "sites": [["Y", "4a", 0, 0, 0], ["Ni", "4c", 0.25, 0.25, 0.25], ["Bi", "4b", 0.5, 0.5, 0.5]], "relaxed_in": "r²SCAN", "starting_structure": "a calculated one from the Materials Project"}, "values": {"bulk_modulus_GPa": 87.7, "shear_modulus_GPa": 54.6, "young_modulus_GPa": 136, "poisson_ratio": 0.24, "elastically_stable": true, "elastic_constants_GPa": {"C11": 181, "C12": 40.8, "C44": 46.1}, "density_g_per_cm3": 8.83, "hydrostatic_bulk_modulus_GPa": 87.7, "bulk_modulus_bounds_GPa": [87.7, 87.7], "shear_modulus_bounds_GPa": [53.5, 55.8], "universal_anisotropy_index": 0.22, "bulk_over_shear_modulus": 1.6, "young_moduli_along_x_y_z_GPa": [166, 166, 166], "linear_compressibilities_along_x_y_z_per_TPa": [3.8, 3.8, 3.8], "longitudinal_sound_speed_km_per_s": 4.26, "transverse_sound_speed_km_per_s": 2.49, "mean_sound_speed_km_per_s": 2.76, "debye_temperature_K": 292, "minimum_lattice_thermal_conductivity_W_per_m_K": 0.65}, "ground_state": {"method": "r²SCAN", "program": "dft", "energy_above_hull_meV_per_atom": 0, "magnetic_order": "none"}, "run_times": {"this_property": ["r²SCAN relaxation in a fixed cell for the elastic constants, 2 runs (3 atoms, 16×16×16 k-mesh, 5 steps): 39 to 43 s each on 16 vCPUs (AMD EPYC)."]}}